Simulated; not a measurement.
{"material": "amorphous SiO₂/largely crystalline HfO₂ with an oxide layer of 75% Be and 25% Sr", "family": "dipole layers between amorphous silica and largely crystalline hafnia", "design": {"dopant": "Be", "codopant": "Sr", "share": 25}, "added_cations_1e14_per_cm2": {"Be": 5.44, "Sr": 1.81}, "method": "Learned potentials made this structure. NEP89 quenched the two films, and PET-MAD relaxed them, and then, with every mass set to 25 u, melted the middle of the stack at 5000 K, held it at 3200 K for 4.5 ps, cooled it to 1400 K in 9 ps and then to 100 K, and relaxed it. r²SCAN at 500 eV (PAW, Γ point, dipole correction) then relaxed it for up to 12 steps, towards 0.12 eV/Å. Atoms tagged 0 stayed where the potentials put them, and those tagged 2 moved as one body. The undoped stacks' and crystalline oxides' values were calculated beforehand in the DFT code, with the same PAW files. A threshold shift is the vacuum step of a blank, which is the same stack with a layer of HfO₂, less this stack's.", "check_against_measurements": "This method missed its check: for six elements, differences between mean shifts were 0.32 V off, where 0.25 was allowed and predicting no change gives 0.44. That supports a large change's direction, and not its size. The other quantities are unchecked. No measured shift was compared for Be. Measured with Sr alone, in other stacks: the most negative of five caps of unknown dose (Kirsch et al., Applied Physics Letters, 2008), whose shifts were 0.25 to 0.6 V in size (Sivasubramani et al., VLSI Symposium 2007).", "limits": "There is no silicon channel, gate metal or fixed charge, and the layer was put at the interface by hand. The potentials have no explicit long-range electrostatics. PET-MAD's energies favour large dipoles more than r²SCAN's do, so it probably exaggerates differences between layers. The slab's free faces can set its gap. The melt's height is fixed by an assumed volume for each oxide, which the added thickness mostly repeats.", "note": "This is one small glass. Its step scatters from glass to glass by 0.6 to 1.2 V, depending on the layer, so only the mean of many is a prediction. A state's shares are as the DFT code divides it among the atoms, and another division would give other shares.", "zero_of_the_shifts": "The blank only adds HfO₂ to HfO₂, which should shift nothing, yet its vacuum step lies 0.26 ± 0.05 V from that of the stack with no layer, for an unknown cause. So the zero of these shifts is unsure by about that much, and those from the blank were mostly more negative than the measured ones.", "threshold_shift_of_all_cells_V": {"mean": -0.321, "standard_error": 0.072, "cells": 128, "mean_from_the_stack_with_no_layer": -0.056}, "r2SCAN": {"vacuum_step_hafnia_less_silica_eV": -1.15, "slab_gap_eV": 4.3, "highest_filled_state_shares": {"O": 0.95, "Si": 0.0, "Hf": 0.04, "Sr": 0.0, "Be": 0.01}, "lowest_empty_state_shares": {"O": 0.39, "Si": 0.0, "Hf": 0.61, "Sr": 0.0, "Be": 0.0}, "threshold_shift_V": -0.409, "largest_force_left_eV_per_angstrom": 0.119, "dopants": {"Be": {"effective_coordination_number": 3.3, "oxygen_bond_angstrom": 1.619, "share_of_its_oxygens_on_Si": 0.58, "share_of_its_oxygens_on_Hf": 0.58}, "Sr": {"effective_coordination_number": 4.81, "oxygen_bond_angstrom": 2.516, "share_of_its_oxygens_on_Si": 0.78, "share_of_its_oxygens_on_Hf": 0.44}}, "Si_O_Si_bridges": 36, "oxygens_on_one_Si": 24, "O_O_bonds": 0}, "structure_from_the_learned_potentials": {"cell_angstrom": [10.5, 10.5, 28.0], "elements": "O O Si O O O O Si Si O O Si O O O Si O O Si Si Si O O Si O O O Si O O Si Si O O O O O Si Si O O O Si Si O O Si O O Si O O O O O O O O O Si O Si Si O O O O Si Si O O Si O Hf O Hf O Hf Hf O O Hf Hf O O O O Hf O O O O O O O Hf O Hf O Hf O Hf O O Hf O O Hf O O O Hf O Hf O O O O O Hf O O O Hf O O O O Hf Hf O Hf Hf Hf O O O Hf O O O O O Hf O Sr Sr O O Be Be O O O Be Be Be O O Be", "tags": "0111010001010011100100100000110011000100101011101110101000011010111101111122111211212222112221121111121221112222222211111211121212211212222112221111111111111111", "positions_angstrom": [[2.293, 9.936, 7.279], [8.003, 0.707, 9.892], [5.875, 8.772, 11.649], [4.074, 3.155, 10.691], [10.026, 10.475, 7.484], [3.309, 6.617, 14.274], [7.614, 9.796, 6.175], [3.198, 8.731, 6.685], [0.568, 2.601, 8.752], [3.64, 9.099, 15.144], [9.346, 1.275, 5.387], [6.42, 8.477, 18.043], [1.461, 1.271, 8.76], [9.196, 4.045, 5.519], [8.41, 6.447, 13.992], [6.422, 6.308, 9.908], [7.268, 8.407, 12.52], [6.15, 9.936, 8.331], [1.002, 10.329, 8.179], [9.217, 2.509, 13.45], [3.392, 6.002, 7.561], [3.493, 7.612, 7.837], [3.862, 5.539, 16.755], [0.441, 7.893, 5.884], [5.853, 1.203, 6.369], [0.282, 7.858, 7.526], [1.754, 5.787, 7.627], [6.083, 5.442, 6.826], [7.978, 6.404, 10.438], [5.793, 10.288, 10.911], [0.398, 6.431, 8.336], [9.341, 2.633, 6.308], [5.658, 5.106, 10.592], [3.128, 1.615, 14.675], [2.081, 8.043, 5.612], [0.166, 2.857, 7.21], [4.703, 9.292, 6.203], [3.154, 4.242, 9.914], [6.062, 10.117, 6.714], [10.09, 9.16, 5.303], [8.348, 3.883, 13.499], [6.029, 2.026, 8.83], [2.594, 2.732, 15.767], [9.2, 10.286, 6.079], [0.897, 9.496, 9.586], [1.66, 3.573, 9.534], [0.908, 9.211, 11.197], [9.614, 5.577, 7.741], [9.205, 1.8, 12.004], [8.412, 4.965, 14.716], [9.739, 2.655, 9.678], [6.267, 6.156, 8.269], [5.734, 7.464, 14.836], [4.55, 5.86, 6.36], [1.335, 10.446, 12.131], [10.116, 6.56, 5.372], [7.469, 5.895, 6.053], [5.995, 3.833, 6.83], [8.076, 2.392, 7.288], [6.436, 0.491, 9.541], [4.658, 8.642, 12.756], [9.087, 5.544, 6.164], [8.466, 2.12, 10.584], [3.85, 4.76, 8.531], [2.618, 5.389, 10.979], [0.241, 5.988, 12.328], [5.759, 7.726, 10.422], [1.386, 6.406, 11.256], [6.465, 2.39, 7.312], [7.173, 2.998, 10.884], [0.429, 6.478, 9.903], [4.304, 7.874, 14.207], [5.952, 4.646, 18.694], [1.113, 0.838, 18.567], [4.633, 0.625, 20.687], [8.125, 1.887, 22.266], [9.981, 4.738, 19.039], [0.942, 6.306, 18.595], [4.8, 0.471, 15.224], [6.371, 3.038, 22.695], [3.747, 3.045, 16.887], [8.112, 1.162, 18.554], [9.871, 4.473, 21.164], [9.445, 8.84, 15.199], [4.632, 5.875, 20.682], [9.878, 0.597, 22.64], [1.122, 0.631, 20.683], [4.627, 7.135, 22.264], [10.032, 2.044, 18.722], [8.192, 3.019, 17.433], [9.881, 8.288, 22.693], [8.128, 8.603, 20.88], [4.63, 8.602, 20.875], [6.547, 9.852, 18.932], [1.139, 10.117, 16.942], [4.626, 1.887, 22.266], [7.54, 8.346, 16.866], [4.595, 6.205, 18.586], [8.804, 1.454, 14.579], [8.964, 7.012, 12.001], [8.402, 0.297, 16.851], [1.123, 1.888, 22.265], [6.677, 7.17, 18.989], [1.122, 3.355, 20.874], [1.124, 7.138, 22.26], [2.848, 9.988, 19.023], [7.2, 4.831, 15.758], [10.179, 3.61, 17.432], [6.382, 0.597, 22.638], [4.625, 3.349, 20.871], [2.874, 5.845, 22.626], [9.878, 9.725, 21.167], [8.121, 5.881, 20.683], [2.874, 4.468, 21.161], [8.123, 3.354, 20.876], [1.117, 5.878, 20.68], [6.171, 1.876, 15.741], [2.779, 7.321, 18.742], [0.984, 7.711, 17.078], [9.71, 8.849, 17.222], [3.094, 4.801, 19.104], [2.875, 8.285, 22.692], [2.611, 2.078, 18.969], [4.306, 1.216, 18.728], [1.362, 4.813, 17.329], [6.376, 5.846, 22.639], [9.931, 8.662, 11.654], [6.375, 8.287, 22.697], [7.493, 8.352, 14.713], [6.381, 9.721, 21.169], [8.133, 0.63, 20.685], [2.818, 8.798, 17.324], [6.32, 3.54, 17.049], [6.374, 4.472, 21.166], [4.184, 0.173, 17.032], [9.873, 3.039, 22.693], [2.875, 0.596, 22.634], [8.127, 7.135, 22.267], [2.874, 3.037, 22.691], [6.167, 1.97, 18.527], [9.842, 10.002, 18.989], [1.127, 8.605, 20.869], [9.872, 5.847, 22.636], [2.878, 9.721, 21.166], [6.636, 10.173, 14.767], [2.069, 2.147, 11.906], [0.509, 0.105, 14.532], [2.253, 4.16, 14.946], [1.174, 2.282, 16.497], [5.748, 3.607, 10.674], [2.947, 4.425, 17.609], [1.914, 7.921, 11.461], [9.469, 7.246, 18.583], [9.886, 4.592, 15.453], [3.191, 5.539, 15.323], [7.622, 0.88, 15.484], [8.168, 6.783, 19.334], [0.33, 2.876, 13.66], [4.883, 8.136, 17.603], [0.667, 4.066, 14.596]]}, "structure_after_r2SCAN": {"cell_angstrom": [10.5, 10.5, 28.0], "elements": "O O Si O O O O Si Si O O Si O O O Si O O Si Si Si O O Si O O O Si O O Si Si O O O O O Si Si O O O Si Si O O Si O O Si O O O O O O O O O Si O Si Si O O O O Si Si O O Si O Hf O Hf O Hf Hf O O Hf Hf O O O O Hf O O O O O O O Hf O Hf O Hf O Hf O O Hf O O Hf O O O Hf O Hf O O O O O Hf O O O Hf O O O O Hf Hf O Hf Hf Hf O O O Hf O O O O O Hf O Sr Sr O O Be Be O O O Be Be Be O O Be", "tags": "0111010001010011100100100000110011000100101011101110101000011010111101111122111211212222112221121111121221112222222211111211121212211212222112221111111111111111", "positions_angstrom": [[2.293, 9.936, 7.279], [8.044, 0.724, 9.793], [5.893, 8.898, 11.453], [4.146, 3.189, 10.649], [10.026, 10.475, 7.484], [3.286, 6.904, 13.89], [7.614, 9.796, 6.175], [3.198, 8.731, 6.685], [0.568, 2.601, 8.752], [3.621, 9.378, 14.826], [9.346, 1.275, 5.387], [6.392, 8.838, 17.671], [1.461, 1.271, 8.76], [9.196, 4.045, 5.519], [8.391, 6.751, 13.733], [6.421, 6.376, 9.878], [7.323, 8.572, 12.234], [6.15, 9.936, 8.331], [1.002, 10.329, 8.179], [9.237, 2.845, 13.176], [3.392, 6.002, 7.561], [3.493, 7.612, 7.837], [3.851, 5.895, 16.343], [0.441, 7.893, 5.884], [5.853, 1.203, 6.369], [0.282, 7.858, 7.526], [1.754, 5.787, 7.627], [6.083, 5.442, 6.826], [7.997, 6.527, 10.301], [5.785, 10.425, 10.819], [0.398, 6.431, 8.336], [9.341, 2.633, 6.308], [5.713, 5.194, 10.651], [3.119, 1.959, 14.239], [2.081, 8.043, 5.612], [0.166, 2.857, 7.21], [4.703, 9.292, 6.203], [3.17, 4.233, 9.894], [6.062, 10.117, 6.714], [10.09, 9.16, 5.303], [8.362, 4.227, 13.071], [6.029, 2.026, 8.83], [2.542, 3.106, 15.302], [9.2, 10.286, 6.079], [0.95, 9.452, 9.537], [1.685, 3.562, 9.52], [1.027, 9.227, 11.143], [9.614, 5.577, 7.741], [9.164, 1.819, 11.926], [8.376, 5.241, 14.361], [9.735, 2.721, 9.64], [6.267, 6.156, 8.269], [5.732, 7.751, 14.579], [4.55, 5.86, 6.36], [1.472, 10.486, 12.014], [10.116, 6.56, 5.372], [7.469, 5.895, 6.053], [5.995, 3.833, 6.83], [8.076, 2.392, 7.288], [6.467, 0.541, 9.477], [4.661, 8.874, 12.51], [9.087, 5.544, 6.164], [8.461, 2.14, 10.5], [3.85, 4.76, 8.531], [2.661, 5.372, 10.962], [0.399, 5.94, 12.45], [5.73, 7.81, 10.276], [1.456, 6.394, 11.276], [6.465, 2.39, 7.312], [7.172, 3.018, 10.797], [0.414, 6.439, 9.944], [4.3, 8.133, 13.944], [5.929, 5.015, 18.281], [1.108, 1.214, 18.134], [4.617, 1.007, 20.254], [8.109, 2.269, 21.832], [9.984, 5.086, 18.574], [0.964, 6.613, 18.156], [4.791, 0.798, 14.815], [6.355, 3.42, 22.261], [3.712, 3.424, 16.411], [8.103, 1.561, 18.141], [9.855, 4.855, 20.73], [9.421, 9.153, 14.85], [4.616, 6.257, 20.248], [9.862, 0.978, 22.207], [1.105, 1.012, 20.249], [4.611, 7.516, 21.83], [10.03, 2.41, 18.261], [8.155, 3.396, 17.038], [9.864, 8.67, 22.26], [8.112, 8.985, 20.446], [4.613, 8.984, 20.441], [6.499, 10.221, 18.532], [1.108, 10.446, 16.54], [4.609, 2.269, 21.833], [7.53, 8.685, 16.522], [4.572, 6.575, 18.162], [8.811, 1.952, 14.425], [9.01, 7.118, 11.829], [8.34, 0.627, 16.484], [1.106, 2.27, 21.831], [6.652, 7.534, 18.612], [1.106, 3.736, 20.44], [1.108, 7.52, 21.826], [2.836, 10.367, 18.598], [7.121, 5.108, 15.327], [10.169, 3.955, 16.945], [6.365, 0.979, 22.204], [4.608, 3.731, 20.438], [2.858, 6.227, 22.192], [9.861, 10.107, 20.733], [8.104, 6.262, 20.249], [2.857, 4.85, 20.727], [8.106, 3.735, 20.442], [1.1, 6.26, 20.246], [6.126, 2.192, 15.357], [2.769, 7.694, 18.34], [0.971, 8.033, 16.668], [9.704, 9.172, 16.875], [3.038, 5.186, 18.666], [2.859, 8.667, 22.258], [2.609, 2.458, 18.526], [4.286, 1.564, 18.303], [1.366, 5.139, 16.859], [6.359, 6.227, 22.206], [10.048, 8.719, 11.621], [6.359, 8.669, 22.263], [7.48, 8.678, 14.411], [6.364, 10.102, 20.735], [8.117, 1.012, 20.251], [2.792, 9.146, 16.914], [6.257, 3.876, 16.652], [6.357, 4.854, 20.732], [4.164, 0.532, 16.604], [9.856, 3.421, 22.26], [2.859, 0.978, 22.2], [8.11, 7.517, 21.834], [2.858, 3.419, 22.258], [6.139, 2.332, 18.114], [9.843, 10.372, 18.58], [1.111, 8.987, 20.436], [9.855, 6.228, 22.202], [2.862, 10.103, 20.733], [6.64, 10.504, 14.369], [2.199, 2.185, 11.83], [0.39, 0.426, 14.223], [2.235, 4.522, 14.458], [1.166, 2.599, 16.06], [5.775, 3.689, 10.675], [2.936, 4.771, 17.168], [1.99, 7.909, 11.382], [9.458, 7.592, 18.197], [9.866, 4.938, 15.016], [3.162, 5.827, 14.924], [7.578, 1.25, 15.149], [8.148, 7.124, 18.906], [0.335, 3.24, 13.22], [4.866, 8.506, 17.214], [0.66, 4.702, 13.818]]}, "run_times": ["melt and quench of 2 cells with the learned potential PET-MAD, 64 runs (160 atoms): 2,404 to 5,234 s each on 4 vCPUs (AMD EPYC, Intel Xeon).", "r²SCAN relaxation, 128 runs (160 atoms): 104 to 851 s each on 16 vCPUs (AMD EPYC, Intel Xeon).", "HSE06 single point, 4 runs (160 atoms): 372 to 573 s each on 16 vCPUs (AMD EPYC, Intel Xeon)."]}